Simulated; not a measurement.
{"formula": "MgO2", "space_group": "Pa-3", "property": "spin–orbit splittings at the band edges", "method": {"name": "r²SCAN with spin–orbit coupling", "program": "dft", "known_error": "In our tests on 11 semiconductors with no atom heavier than tellurium, r²SCAN's split-off energies were typically 5% under the measured ones (in Carrier and Wei, arXiv:cond-mat/0403409), while its gaps are usually too narrow, and its spin splittings have had only one test against measurement (Sakano et al., arXiv:1205.3005)."}, "notes": ["The bands, and so the gap, were made self-consistent with spin–orbit coupling, with no atom moved.", "The crystal has an inversion, which with time reversal keeps every level twofold, so no band's spins are split.", "Coordinates of k are in the reciprocal axes of the conventional cell.", "The remaining notes are on the crystal's structure and ground state.", "The gap in r²SCAN is typically 20 to 30% too narrow, by our tests."], "structure": {"cell": {"a": 4.834}, "sites": [["Mg", "4a", 0, 0, 0], ["O", "8c", 0.4112, 0.4112, 0.4112]], "relaxed_in": "r²SCAN", "starting_structure": "a calculated one from the Materials Project"}, "values": {"r²SCAN_gap_without_the_coupling_eV": 4.69, "r²SCAN_gap_with_the_coupling_eV": 4.69, "valence_top_at": "Γ", "conduction_bottom_at": "near k = (0.23, 0.23, 0.23)", "valence_spin_splitting_meV": 0, "valence_spin_splitting_coefficient_α_eV_Å": 0, "conduction_spin_splitting_meV": 0, "conduction_spin_splitting_coefficient_α_eV_Å": 0}, "measured": ["Measured on MgO2 (Pa-3): optical gap 4.41 eV (nanostructure, UV-Vis absorption)."], "ground_state": {"method": "r²SCAN", "program": "dft", "energy_above_hull_meV_per_atom": 121, "magnetic_order": "none"}, "notes_on_the_results": {"notes": ["Without the coupling, neither edge is a threefold level that lies clear of the other bands, so no split-off energy is given."]}, "run_times": {"this_property": ["r²SCAN+SOC single point with band energies (12 atoms, 5×5×5 k-mesh, with a search for the band edges): 43 s on 16 vCPUs (Intel Xeon)."]}}